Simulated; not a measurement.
{"formula": "LiNbO2", "space_group": "R3m", "property": "elastic stiffness", "method": {"name": "r²SCAN, from the stresses under strains of about 1% with the atoms relaxed, at 0 K", "program": "dft", "known_error": "In our tests of r²SCAN on semiconductors and insulators without moments, the bulk modulus was typically 6% from the measured one (167 crystals), and the shear modulus 4%, mostly too high (57)."}, "notes": ["The constants are the independent ones, in Voigt's notation, with x along a and y in the plane of a and b.", "The first three moduli are a polycrystal's, as Hill's means of Reuss's and Voigt's bounds, and they give the sound speeds and the Debye temperature. The hydrostatic bulk modulus is a single crystal's, in the limit of zero pressure. The minimum conductivity is Cahill's estimate of what vibrations alone would carry in the same solid fully disordered, at high temperature, and isn't the crystal's.", "An elastically stable crystal can still have unstable vibrations.", "The remaining notes are on the crystal's structure and ground state.", "The gap in r²SCAN is typically 20 to 30% too narrow, by our tests."], "caution": "Some of these results are doubtful; see the notes after them.", "structure": {"cell": {"a": 2.896, "c": 15.904}, "sites": [["Li", "3a", 0, 0, 0], ["Nb", "3a", 0, 0, 0.1717], ["O", "3a", 0, 0, 0.4216], ["O", "3a", 0, 0, 0.5889]], "relaxed_in": "r²SCAN", "starting_structure": "a calculated one from the Alexandria database"}, "values": {"bulk_modulus_GPa": 162, "shear_modulus_GPa": 83.3, "young_modulus_GPa": 213, "poisson_ratio": 0.28, "elastically_stable": true, "elastic_constants_GPa": {"C11": 450, "C12": 114, "C13": 30.7, "C33": 276, "C44": 29.4, "C14": 17.3}, "density_g_per_cm3": 5.69, "hydrostatic_bulk_modulus_GPa": 155, "bulk_modulus_bounds_GPa": [155, 170], "shear_modulus_bounds_GPa": [54.5, 112], "universal_anisotropy_index": 5.4, "bulk_over_shear_modulus": 1.95, "young_moduli_along_x_y_z_GPa": [403, 403, 272], "linear_compressibilities_along_x_y_z_per_TPa": [1.59, 1.59, 3.27], "longitudinal_sound_speed_km_per_s": 6.93, "transverse_sound_speed_km_per_s": 3.83, "mean_sound_speed_km_per_s": 4.26, "debye_temperature_K": 597, "minimum_lattice_thermal_conductivity_W_per_m_K": 1.8}, "ground_state": {"method": "r²SCAN", "program": "dft", "energy_above_hull_meV_per_atom": 26, "magnetic_order": "none"}, "notes_on_the_results": {"notes": ["The crystal is so anisotropic that its polycrystal's shear modulus, and what follows from that, is only a rough guide.", "The remaining notes are on the crystal's structure and ground state.", "The crystal lies 26 meV per atom above another structure of this formula, a measured one (COD 1008671) in space group P6_3/mmc."]}, "run_times": {"this_property": ["r²SCAN relaxation in a fixed cell for the elastic constants, 5 runs (4 atoms, 500 k-points): from 6 s (2 steps) to 15 s (5 steps) on 4 vCPUs (AMD EPYC), summing to 58 s."]}}